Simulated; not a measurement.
{"formula": "La4AuZn3", "space_group": "P4/mmm", "property": "relaxed structure and formation energy", "method": {"name": "r²SCAN", "program": "dft", "known_error": "On alloys and other crystals with few anions or none in our tests, it missed measured formation enthalpies by 0.05 eV per atom and volumes by 1.5% on average. Its competing phases and elements may have used any of our builds. Put on one zero, their energies agreed within 0.13 meV per atom in nine of ten, but about one magnetic run in fifty ended in another state."}, "notes": ["A learned potential took the relaxation's first steps, and DFT finished it. No distortion of lower symmetry was looked for, except any that an order of spins or orbitals brings, so the crystal may be unstable against one.", "The values with spin–orbit coupling rest on a further run, with no atom moved. All the others leave it out.", "The hull is built from a list of measured and predicted phases of these elements, in the same method. Most of those were relaxed by a learned potential and then loosely by DFT, which in a few left the potential's cell as it was.", "In our tests the cohesive energies of 22 transition metals missed by 0.4 eV per atom on average, and a compound carries its elements' errors in proportion.", "The states at the Fermi level are averaged over about 0.1 eV.", "A label such as La1 counts that element's sites, in the structure's order.", "The formation energy is relative to double hcp La, fcc Au and hcp Zn.", "Our list of phases has no other structure of this formula, so none was compared."], "values": {"formation_energy_eV_per_atom": -0.46, "energy_above_hull_meV_per_atom": 11, "cohesive_energy_eV_per_atom": 3.41, "band_gap_eV": 0.0, "states_at_fermi_level_per_eV_per_atom": 0.9, "unenhanced_sommerfeld_coefficient_mJ_per_K2_per_mol_of_atoms": 2.13, "density_g_per_cm3": 7.42, "volume_Å3_per_atom": 26.54, "magnetic_order": "none", "formation_energy_with_spin_orbit_eV_per_atom": -0.465, "band_gap_with_spin_orbit_eV": 0.0, "states_at_fermi_level_with_spin_orbit_per_eV_per_atom": 0.9, "dimensions_of_bonding": 3, "is_polar": false, "nearest_neighbours_Å": {"La–Zn": 3.23, "La–Au": 3.26}, "neighbours": {"La1": "4 Au at 3.26 Å, 4 Zn at 3.28 Å and 6 La (1 at 3.73, 1 at 3.75 and 4 at 3.77 Å)", "La2": "8 Zn (4 at 3.23 and 4 at 3.25 Å) and 6 La (1 at 3.73, 1 at 3.74 and 4 at 3.77 Å)", "Au": "8 La at 3.26 Å [cube]", "Zn1": "8 La at 3.25 Å", "Zn2": "8 La (4 at 3.23 and 4 at 3.28 Å)"}, "shortest_distances_of_other_pairs_Å": {"Zn–Zn": 3.68, "Au–Au": 3.77, "Au–Zn": 3.79}, "lowest_mixture_of_other_formulas": [{"formula": "LaZn", "space_group": "Pm-3m", "share_of_atoms": 0.75, "formation_energy_eV_per_atom": -0.329, "structure_is_from": "the Materials Project"}, {"formula": "LaAu", "space_group": "Cmcm", "share_of_atoms": 0.25, "formation_energy_eV_per_atom": -0.9, "structure_is_from": "the Materials Project"}], "energy_above_that_mixture_meV_per_atom": 11}, "structure": {"cell": {"a": 3.768, "c": 14.949}, "sites": [["La", "2g", 0, 0, 0.1255], ["La", "2g", 0, 0, 0.375], ["Au", "1c", 0.5, 0.5, 0], ["Zn", "1d", 0.5, 0.5, 0.5], ["Zn", "2h", 0.5, 0.5, 0.2535]], "relaxed_in": "r²SCAN", "before_relaxation": {"source": "a calculated one from the Alexandria database", "space_group": "P4/mmm", "cell": {"a": 3.789, "c": 14.912}, "sites": [["La", "2g", 0, 0, 0.1263], ["La", "2g", 0, 0, 0.3735], ["Au", "1c", 0.5, 0.5, 0], ["Zn", "1d", 0.5, 0.5, 0.5], ["Zn", "2h", 0.5, 0.5, 0.2541]]}}, "notes_on_the_results": {"notes": ["The relaxed crystal is itself among the listed phases, one from Alexandria.", "No lower state came from starting with parallel or opposed spins."]}, "run_times": {"relaxation_and_ground_state": ["The learned potential PET-MAD, first guess at the structure, which DFT may not use (8 atoms): 13 s on 4 vCPUs (AMD EPYC).", "r²SCAN single point, 12 runs: from 10 s (8 atoms, 200 k-points, light settings) to 50 s (16 atoms, 98 k-points, spin-polarised, light settings) on 4 vCPUs (AMD EPYC), summing to 5.3 min.", "r²SCAN single point (16 atoms, 128 k-points, spin-polarised, light settings): 24 s on 16 vCPUs (AMD EPYC).", "r²SCAN relaxation (8 atoms, 196 k-points, 5 steps): 20 s on 4 vCPUs (AMD EPYC).", "r²SCAN single point with band energies (8 atoms, 256 k-points, bands at 123 k-points): 11 s on 16 vCPUs (AMD EPYC).", "r²SCAN single point with density of states (8 atoms, 98 k-points, 784-point k-mesh for the density of states): 21 s on 4 vCPUs (AMD EPYC).", "r²SCAN+SOC single point with density of states (8 atoms, 98 k-points, 784-point k-mesh for the density of states): 38 s on 16 vCPUs (AMD EPYC).", "Together these used 44 vCPU-minutes."]}}